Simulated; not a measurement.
{"formula": "LaY7O12", "space_group": "C2/c", "property": "point defect", "of": {"defect": "Zr on La's site"}, "method": {"name": "HSE06 supercell at one k-point, with the atoms held where r²SCAN left them after a search in PBEsol, and corrected for its size", "program": "VASP 6.6.1, with our DFT code for the band gap and the permittivities, and pydefect 0.10.1 for the correction", "known_error": "Twenty donors' levels were 0.13 eV from measured ones on average, but the eight deeper than 0.1 eV were 0.3 off and the worst 1.2."}, "notes": ["Charges from +1 to −1 were calculated, in a supercell of 80 atoms whose images lie 10.7 Å apart. There, at one mean-value k-point, away from Γ, VASP relaxed nine defect structures with PBEsol, and then, with r²SCAN, the best at each charge that the defect held. A relaxation stops, often at its first step in the second functional, once it is predicted to gain under 4 meV more in the first or 8 meV in the second, and that gain is counted. One that runs out of steps may have up to 50 meV left. The size correction (after Kumagai and Oba) uses a static permittivity of 13.7 to 13.8 by axis.", "The remaining notes are on the crystal's structure and ground state.", "The gap in r²SCAN is typically 20 to 30% too narrow, by our tests."], "caution": "Some of these results are doubtful; see the notes after them.", "values": {"host_band_gap_eV": 5.57, "stable_charges": [1, 0, -1], "further_charges_may_be_stable": true, "transition_levels": [{"charges": "+1/0", "above_valence_band_eV": 4.84, "below_conduction_band_eV": 0.73}, {"charges": "0/-1", "above_valence_band_eV": 5.41, "below_conduction_band_eV": 0.16}]}, "structure": {"cell": {"a": 15.083, "b": 10.706, "c": 10.697, "beta": 134.75}, "sites": [["La", "4a", 0, 0, 0], ["Y", "4b", 0, 0.5, 0], ["Y", "4e", 0, 0.2235, 0.25], ["Y", "4e", 0, 0.7151, 0.25], ["Y", "8f", 0.2194, 0.2513, 0.721], ["Y", "8f", 0.2463, 0.4982, 0.5269], ["O", "8f", 0.0967, 0.3718, 0.4577], ["O", "8f", 0.1067, 0.1333, 0.7555], ["O", "8f", 0.1278, 0.3584, 0.0296], ["O", "8f", 0.1333, 0.1453, 0.2381], ["O", "8f", 0.1407, 0.404, 0.7699], ["O", "8f", 0.1463, 0.107, 0.5146]], "relaxed_in": "r²SCAN", "starting_structure": "an ordered model of a disordered alloy, made by putting other elements into a structure from the Materials Project or the Crystallography Open Database and relaxing it with the learned potential PET-OMat"}, "ground_state": {"method": "r²SCAN", "program": "our DFT code", "energy_above_hull_meV_per_atom": 13, "magnetic_order": "none"}, "notes_on_the_results": {"notes": ["VASP then ran HSE06 on four of the defect's structures and on the perfect cell, with the atoms held. Those are the states that were stable in r²SCAN or might become so, and the hybrid hasn't tested any other charge. The valence-band top is the perfect cell's highest level, moved by r²SCAN's step from its k-point to the true top, and the gap of 5.6 eV is HSE06's by our DFT code.", "As the Fermi level rises through the gap, the defect's charge goes from +1 to 0, then −1. (+1/0) lies 4.84 eV above the valence-band top and 0.73 eV below the conduction-band bottom. (0/−1) lies 5.41 eV above the valence-band top and 0.16 eV below the conduction-band bottom.", "Counting from the valence-band top, the study from r²SCAN's energies, in the same gap, has (+1/0) at 4.49 eV. That study's energy at a charge of 0 isn't plain r²SCAN's, whose self-interaction tends to spread a carrier. The trapped electron's energy is taken from its orbital, as calculated in the same structure without that carrier. Not all of that study's levels are settled.", "At a charge of +1, it has 6 O at 2.15 Å, where La had 6 O at 2.39 to 2.43 Å. At a charge of 0, with one unpaired electron and 77% of the atoms' spin on one La and three Y, it has 6 O at 2.10 to 2.17 Å, where La had 6 O at 2.39 to 2.43 Å. At a charge of −1, it has 6 O at 2.12 to 2.42 Å, where La had 6 O at 2.39 to 2.43 Å, and lies 0.3 Å off the site.", "With self-interaction taken out, the study in r²SCAN traps an electron 1.08 eV from the conduction-band bottom, at a charge of 0. Methods can differ by half an eV or more on such a carrier, even on one structure.", "Where Zr has a partly filled d or f shell, its levels are less sure, since its structures and spins are r²SCAN's, and a hybrid too can misplace such a shell. Much of the conduction-band bottom lies on La, whose 4f levels r²SCAN misplaces, so the defect's levels are less sure than usual.", "Places off the site weren't searched at a charge of +1, and so small an ion may lie lower at one. Only the nearest neighbours are listed, so longer bonds may be left out.", "No starting structure put a second electron into the first one's distortion, so a state with two may lie lower than any here, which would deepen its level or add one.", "HSE06 often makes so wide a gap too narrow, by a few tenths of an eV or, in the widest, by over 2 eV, so levels may lie further from one edge or both than is given, and one just inside the true gap may be missed."]}, "run_times": {"this_property": ["Our DFT code, r²SCAN single point (40 atoms, 24 k-points): 9 s on 16 vCPUs (AMD EPYC).", "Our DFT code, HSE06 single point with band energies (40 atoms, 2×2×2 k-mesh, bands at 3 k-points): 4.6 min on 16 vCPUs (AMD EPYC).", "Our DFT code, r²SCAN single point with band energies (40 atoms, 32 k-points, bands at 4 k-points): 17 s on 16 vCPUs (AMD EPYC).", "Our DFT code, r²SCAN DFPT Γ-point phonons, permittivity and Born charges with their ground state (40 atoms, 24 k-points, further k-points of its own for the field's response): 3.0 min on 16 vCPUs (AMD EPYC).", "pydefect, finite-size charge corrections, 18 runs: 2 to 4 s each on 4 vCPUs, summing to 53 s.", "Its runs, timed or not, include those on the perfect crystal, and the semilocal search for the defect's structures."]}}